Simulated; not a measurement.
{"formula": "LiTlCrO4", "space_group": "P6_3", "property": "relaxed structure and formation energy", "method": {"name": "r²SCAN", "program": "our DFT code", "known_error": "On oxides and halides in our tests, it missed measured formation enthalpies by 0.07 eV per atom and volumes by 1% on average. Its competing phases and elements may have used any of our builds. Put on one zero, their energies agreed within 0.13 meV per atom in nine of ten, but about one magnetic run in fifty ended in another state."}, "notes": ["A learned potential took the relaxation's first steps, and DFT finished it. No distortion of lower symmetry was looked for, except any that an order of spins or orbitals brings, so the crystal may be unstable against one.", "The values with spin–orbit coupling rest on a further run, with no atom moved. All the others leave it out. In our tests on six compounds, our DFT code and VASP differed by 0.01 eV per atom on average in the coupling's effect on the formation energy.", "The hull is built from a list of measured and predicted phases of these elements, in the same method. Most of those were relaxed by a learned potential and then loosely by DFT, which in a few left the potential's cell as it was.", "In our tests the cohesive energies of 22 transition metals missed by 0.4 eV per atom on average, and a compound carries its elements' errors in proportion.", "Without spin–orbit coupling, which lowers free atoms of Tl, Pb, Bi and Po, the cohesive energy is too high.", "A label such as O1 counts that element's sites, in the structure's order.", "Our list of phases has no other structure of this formula, so none was compared.", "In a chromate or an alkali metal's vanadate, the gap in r²SCAN can be too wide, as four were by 15 to 23% in our tests."], "values": {"formation_energy_eV_per_atom": -1.843, "energy_above_hull_meV_per_atom": 0, "cohesive_energy_eV_per_atom": 4.49, "band_gap_eV": 2.86, "gap_is_direct": false, "least_direct_gap_eV": 2.94, "density_g_per_cm3": 4.85, "volume_Å3_per_atom": 16.01, "magnetic_order": "none", "formation_energy_with_spin_orbit_eV_per_atom": -1.815, "band_gap_with_spin_orbit_eV": 2.84, "least_direct_gap_with_spin_orbit_eV": 2.92, "dimensions_of_bonding": 3, "is_polar": true, "nearest_neighbours_Å": {"Cr–O": 1.64, "Li–O": 1.92, "Tl–O": 2.75}, "neighbours": {"Li": "4 O (1 at 1.92 and 3 at 1.93 Å) [LiO₄ tetrahedron, angles 104 to 115°]", "Tl": "9 O (3 at 2.75, 3 at 3.11 and 3 at 3.23 Å)", "Cr": "4 O at 1.64 Å [CrO₄ tetrahedron]", "O1": "1 Cr at 1.64 Å, 1 Li at 1.92 Å and 3 Tl at 3.11 Å", "O2": "1 Cr at 1.64 Å, 1 Li at 1.93 Å and 2 Tl at 2.75 and 3.23 Å"}, "shortest_distances_of_other_pairs_Å": {"Li–Cr": 3.23, "Li–Tl": 3.43, "Tl–Cr": 3.7}, "lowest_mixture_of_other_formulas": [{"formula": "Li2CrO4", "space_group": "R-3", "share_of_atoms": 0.5, "formation_energy_eV_per_atom": -2.143, "structure_is_from": "the Materials Project"}, {"formula": "Tl2CrO4", "space_group": "C2/m", "share_of_atoms": 0.5, "formation_energy_eV_per_atom": -1.543, "structure_is_from": "the Materials Project"}], "energy_above_that_mixture_meV_per_atom": 0}, "structure": {"cell": {"a": 5.331, "c": 9.11}, "sites": [["Li", "2b", "1/3", "2/3", 0], ["Tl", "2a", 0, 0, 0.1651], ["Cr", "2b", "1/3", "2/3", 0.3911], ["O", "2b", "1/3", "2/3", 0.211], ["O", "6c", 0.0385, 0.6597, 0.4497]], "relaxed_in": "r²SCAN", "before_relaxation": {"source": "a guess, made by putting other elements into another crystal's structure, and relaxing or resizing it with learned potentials", "space_group": "P6_3", "cell": {"a": 5.334, "c": 9.082}, "sites": [["Li", "2b", "1/3", "2/3", 0], ["Tl", "2a", 0, 0, 0.168], ["Cr", "2b", "1/3", "2/3", 0.3917], ["O", "2b", "1/3", "2/3", 0.2104], ["O", "6c", 0.0369, 0.659, 0.4503]]}}, "notes_on_the_results": {"notes": ["Through its 4 O, Li shares edges with 3 Tl, and corners with 3 Tl and 4 Cr. Through its 9 O, Tl shares faces with 2 Tl, edges with 3 Li and 3 Cr, and corners with 3 Li, 6 Tl and 3 Cr. Through its 4 O, Cr shares edges with 3 Tl, and corners with 4 Li and 3 Tl.", "The formation energy is relative to bcc Li, hcp Tl, antiferromagnetic bcc Cr and O₂ molecules.", "The relaxed crystal is itself among the listed phases, one built by analogy with a form of RbLiCrO₄.", "No moments survive from a start with parallel spins.", "The band gap is indirect, from K to M. The least direct gap lies at M."]}, "run_times": {"relaxation_and_ground_state": ["The learned potential PET-OMat, first guess at the structure, which DFT may not use (14 atoms): 9 s on 4 vCPUs (AMD EPYC).", "Our DFT code, r²SCAN single point, 2 runs (14 atoms): 5 s (48 k-points) and 9 s (75 k-points, spin-polarised) on 4 vCPUs (AMD EPYC).", "Our DFT code, r²SCAN relaxation (14 atoms, 75 k-points, 8 steps): 12 s on 4 vCPUs (AMD EPYC).", "Our DFT code, r²SCAN relaxation (14 atoms, 196 k-points, 2 steps): 9 s on 16 vCPUs (Intel Xeon).", "Our DFT code, r²SCAN single point with band energies, 2 runs (14 atoms, 75 k-points): 8 s (bands at 22 k-points) and 16 s (bands at 62 k-points) on 4 vCPUs (AMD EPYC).", "Our DFT code, r²SCAN+SOC single point with band energies (14 atoms, 48 k-points, bands at 11 k-points): 7 s on 16 vCPUs (Intel Xeon).", "Together these used 8.2 vCPU-minutes."]}}